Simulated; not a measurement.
{"formula": "CdSnSbP", "space_group": "Cc", "property": "orbital make-up of the electronic states", "method": {"name": "r²SCAN+rVV10, with Löwdin's projections of the states", "program": "our DFT code", "known_error": "In our tests on 61 crystals, our DFT code and VASP agreed within 0.05 eV on a centre and 1 point on a share nine times in ten, but another choice of orbitals often changes a share by 10 to 60% of itself, and typically moves a centre by 0.1 eV, or by 0.3 for an early metal's d and 0.7 for a metal's p."}, "notes": ["Our DFT code projects the states on free atoms' orbitals, made orthogonal by Löwdin's method, and our own script averages over energy, so counts and shares are approximate.", "A shell's centre is the mean energy of the middle 80% of its filled states, over all its element's atoms, and its marks are the means around their 10% and 90% points. Its count includes its share of the bonds, so a formally empty shell has one too.", "In our tests against measurement (in arXiv:1505.05245 and arXiv:2007.11150), r²SCAN put the d states of Zn and Cd 1.6 to 3.2 eV too high.", "Energies are from the valence-band top, and states are counted down to −17 eV. A shell may have gaps between its marks, so its centre is a mean and needn't be a level. Weight in a distant band can pull a mark far out, and the centre too.", "The shares of the highest filled and the lowest empty state are means over any states that are degenerate with them. Those within 0.3 eV can differ, since a flatter band nearby can outweigh that state.", "The rest of the states lies in shells that aren't named, such as most elements' outer s, or in no orbital, as between the atoms. At the lowest empty state it is so large that the named shells are a poor description. Most metals' empty p shells aren't projected on, so their neighbours' counts and shares take in part of that weight.", "These states are calculated without spin–orbit coupling, which would split Sb 5p and Sn 5p, and could mix or swap the make-up of the band edges.", "The remaining notes are on the crystal's structure and ground state.", "The ground state's two gaps alone don't show whether spin–orbit coupling has inverted the bands."], "caution": "Some of these results are doubtful; see the notes after them.", "structure": {"cell": {"a": 8.801, "b": 8.81, "c": 7.432, "beta": 125.24}, "sites": [["Cd", "4a", 0, 0.1485, 0], ["Sn", "4a", 0.0355, 0.3877, 0.5012], ["Sb", "4a", 0.1457, 0.121, 0.7504], ["P", "4a", 0.1446, 0.3806, 0.251]], "relaxed_in": "r²SCAN+rVV10", "starting_structure": "a calculated one from the Open Quantum Materials Database"}, "values": {"filled_shells": {"Cd 4d": {"electrons_per_atom": 10.0, "centre_eV": -8.72, "lower_mark_eV": -9.1, "upper_mark_eV": -8.3}, "Sn 5s": {"electrons_per_atom": 1.3, "centre_eV": -8.23, "lower_mark_eV": -11.8, "upper_mark_eV": -5.0}, "Sn 5p": {"electrons_per_atom": 2.3, "centre_eV": null, "lower_mark_eV": null, "upper_mark_eV": -1.7}, "Sb 5s": {"electrons_per_atom": 1.7, "centre_eV": -9.19, "lower_mark_eV": -10.6, "upper_mark_eV": -4.5}, "Sb 5p": {"electrons_per_atom": 3.8, "centre_eV": -2.32, "lower_mark_eV": -5.9, "upper_mark_eV": -0.7}, "P 3p": {"electrons_per_atom": 4.1, "centre_eV": -3.0, "lower_mark_eV": -6.6, "upper_mark_eV": -1.1}}, "shares_within_0.3_eV_of_the_valence_band_top_percent": {"Sb 5p": 55, "P 3p": 31, "Sn 5p": 5, "Cd 4d": 2, "the rest": 6}, "shares_within_0.3_eV_of_the_conduction_band_bottom_percent": {"Sn 5s": 22, "Sb 5p": 17, "Sb 5s": 10, "P 3p": 9, "Sn 5p": 2, "the rest": 39}, "shares_of_the_highest_filled_state_percent": {"Sb 5p": 57, "P 3p": 32, "Sn 5p": 4, "Cd 4d": 2, "the rest": 4}, "shares_of_the_lowest_empty_state_percent": {"Sn 5s": 24, "Sb 5p": 13, "Sb 5s": 12, "P 3p": 3, "Sn 5p": 1, "the rest": 46}}, "ground_state": {"method": "r²SCAN+rVV10", "program": "our DFT code", "energy_above_hull_meV_per_atom": 20, "magnetic_order": "none"}, "notes_on_the_results": {"notes": ["Part of Sn 5p lies far down, among the s bands, which pull its lower mark down to −10.4 eV, and can pull its centre too, which comes out at −4.34 eV, so neither is given as a value.", "At the conduction-band bottom the band is so light that few k-points lie near it, so the shares within 0.3 eV of it may be off by 10 points.", "The remaining notes are on the crystal's structure and ground state.", "In r²SCAN+rVV10, a gap as narrow as this crystal's is often half the real one, or less."]}, "run_times": {"this_property": ["Our DFT code, r²SCAN+rVV10 single point with density of states (8 atoms, 180 k-points, 900-point k-mesh for the density of states): 43 s on 16 vCPUs (AMD EPYC)."]}}